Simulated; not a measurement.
{"formula": "Na4Rh3IrS8", "space_group": "R-3m", "property": "orbital make-up of the electronic states", "method": {"name": "r²SCAN, with Löwdin's projections of the states", "program": "our DFT code", "known_error": "In our tests on 61 crystals, our DFT code and VASP agreed within 0.05 eV on a centre and 1 point on a share nine times in ten, but another choice of orbitals often changes a share by 10 to 60% of itself, and typically moves a centre by 0.1 eV, or by 0.3 for an early metal's d and 0.7 for a metal's p."}, "notes": ["Our DFT code projects the states on free atoms' orbitals, made orthogonal by Löwdin's method, and our own script averages over energy, so counts and shares are approximate.", "A shell's centre is the mean energy of the middle 80% of its filled states, over all its element's atoms, and its marks are the means around their 10% and 90% points. Its count includes its share of the bonds, so a formally empty shell has one too.", "Energies are from the valence-band top, and states are counted down to −12 eV, or −17 for S 3p. A shell may have gaps between its marks, so its centre is a mean and needn't be a level. Weight in a distant band can pull a mark far out, and the centre too.", "The shares of the highest filled and the lowest empty state are means over any states that are degenerate with them. Those within 0.3 eV can differ, since a flatter band nearby can outweigh that state.", "The rest of the states lies in shells that aren't named, such as most elements' outer s, or in no orbital, as between the atoms. Most metals' empty p shells aren't projected on, so their neighbours' counts and shares take in part of that weight.", "These states are calculated without spin–orbit coupling, which would split Ir 5d."], "values": {"filled_shells": {"Rh 4d": {"electrons_per_atom": 7.8, "centre_eV": -2.52, "lower_mark_eV": -5.2, "upper_mark_eV": -0.7}, "Ir 5d": {"electrons_per_atom": 7.6, "centre_eV": -2.56, "lower_mark_eV": -5.5, "upper_mark_eV": -0.4}, "S 3p": {"electrons_per_atom": 4.7, "centre_eV": -3.54, "lower_mark_eV": -5.7, "upper_mark_eV": -0.9}}, "shares_within_0.3_eV_of_the_valence_band_top_percent": {"S 3p": 43, "Ir 5d": 30, "Rh 4d": 24, "the rest": 3}, "shares_within_0.3_eV_of_the_conduction_band_bottom_percent": {"Rh 4d": 45, "S 3p": 31, "Ir 5d": 1, "the rest": 23}, "shares_of_the_highest_filled_state_percent": {"S 3p": 44, "Rh 4d": 30, "Ir 5d": 24, "the rest": 2}, "shares_of_the_lowest_empty_state_percent": {"Rh 4d": 49, "S 3p": 22, "the rest": 29}}, "structure": {"cell": {"a": 7.237, "c": 18.708}, "sites": [["Na", "3a", 0, 0, 0], ["Na", "9e", 0.5, 0, 0], ["Rh", "9d", 0.5, 0, 0.5], ["Ir", "3b", 0, 0, 0.5], ["S", "6c", 0, 0, 0.2306], ["S", "18h", 0.1665, 0.8335, 0.5633]], "relaxed_in": "r²SCAN", "starting_structure": "a calculated one from the Alexandria database"}, "ground_state": {"method": "r²SCAN", "program": "our DFT code", "energy_above_hull_meV_per_atom": 11, "magnetic_order": "none"}, "notes_on_the_results": {"notes": ["The remaining notes are on the crystal's structure and ground state.", "At its size, the gap in r²SCAN is typically 20 to 40% too narrow, by our tests, and can be under half the real one."]}, "run_times": {"this_property": ["Our DFT code, r²SCAN single point with density of states (16 atoms, 5×5×5 k-mesh, 10×10×10 k-mesh for the density of states): 12 s on 16 vCPUs (AMD EPYC)."]}}